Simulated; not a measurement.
{"formula": "Ta2CrB6", "space_group": "P6/mmm", "property": "Bader charges", "method": {"name": "r²SCAN, with Bader's analysis of the density", "program": "our DFT code", "known_error": "In our tests on over 100 crystals, our DFT code's and VASP's mean charges of an element differed by 0.01 e in the median, and by about 0.3 e at most, in perchlorates, where our DFT code's match a calculation with all the electrons."}, "notes": ["Sites are numbered by element in the order of the structure's list, and are given only where an element's atoms differ by 0.05 e or more.", "A Bader charge is not an oxidation state: in a salt it's usually smaller, and in an alloy it also counts how the atoms share the space.", "Our own script averages the atoms' charges, and gives any maximum of the density on a bond between two like atoms of a non-metal or metalloid to those atoms.", "Electrons between the atoms, as in an electride, count as an atom's unless the density has a maximum there.", "The values leave out spin–orbit coupling.", "The remaining notes are on the crystal's structure and ground state.", "r²SCAN puts the magnetic metals Cr, Fe and Co too low in energy beside many of their compounds, so one that has been made can seem unstable, most of all where that element is among its competing phases.", "r²SCAN can give a metal moments that are too large, or that the real one lacks, and can choose the wrong order."], "structure": {"cell": {"a": 3.066, "c": 9.673}, "sites": [["Ta", "2e", 0, 0, 0.331], ["Cr", "1a", 0, 0, 0], ["B", "2d", "1/3", "2/3", 0.5], ["B", "4h", "1/3", "2/3", 0.1568]], "relaxed_in": "r²SCAN", "starting_structure": "a calculated one, made by putting other elements into a structure from the Materials Project or the Crystallography Open Database and relaxing it with the learned potential PET-OMat"}, "values": {"mean_charges_e": {"Ta": 1.55, "Cr": 1.1, "B": -0.7}, "charges_of_unlike_sites_e": {"B1": -0.78, "B2": -0.66}, "mean_basin_volumes_Å3": {"Ta": 11.2, "Cr": 8.6, "B": 8.0}}, "ground_state": {"method": "r²SCAN", "program": "our DFT code", "energy_above_hull_meV_per_atom": 35, "magnetic_order": "ferromagnetic"}, "run_times": {"this_property": ["Our DFT code, r²SCAN single point with Bader charges (9 atoms, 1,536 k-points, spin-polarised): 52 s on 4 vCPUs (AMD EPYC)."]}}